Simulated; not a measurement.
{"formula": "Ca2Pt6As", "space_group": "C2/m", "property": "electric field gradients and quadrupole couplings", "method": {"name": "r²SCAN", "program": "dft", "known_error": "In our tests on 74 crystals, 83 quadrupole couplings of various elements lay typically 10% from the measured ones, and within 25% four times in five, though small ones can be far off."}, "notes": ["The gradients are for atoms at rest. Vzz is the tensor's principal value of largest size. A coupling is the size of eQVzz/h, for the isotope's tabulated quadrupole moment Q (Stone, IAEA, INDC(NDS)-0833, 2021). A site's number counts its element's sites in the structure's order.", "Spin–orbit coupling is left out, which can move the gradients at and beside Pt. In our tests it moved some heavy elements' by next to nothing, and Bi's in Bi₂Se₃ by over half."], "caution": "Some of these results are doubtful; see the notes after them.", "structure": {"cell": {"a": 9.648, "b": 5.572, "c": 6.233, "beta": 104.18}, "sites": [["Ca", "4i", 0.358, 0, 0.142], ["Pt", "4i", 0.117, 0, 0.6909], ["Pt", "8j", 0.1392, 0.2555, 0.3115], ["As", "2a", 0, 0, 0]], "relaxed_in": "r²SCAN", "starting_structure": "a calculated one from the Alexandria database"}, "values": {"sites": {"Ca": {"Vzz_1e21_V_per_m2": 0.6, "asymmetry": 0.03, "isotope": "43Ca", "quadrupole_coupling_size_MHz": 0.59, "highest_NQR_line_MHz": 0.126}, "Pt1": {"Vzz_1e21_V_per_m2": null}, "Pt2": {"Vzz_1e21_V_per_m2": null}, "As": {"Vzz_1e21_V_per_m2": -5.55, "asymmetry": 0.3, "Vzz_axis": "towards a neighbouring Pt", "isotope": "75As", "quadrupole_coupling_size_MHz": 41.8, "highest_NQR_line_MHz": 21.2}}}, "ground_state": {"method": "r²SCAN", "program": "dft", "energy_above_hull_meV_per_atom": 48, "magnetic_order": "none"}, "notes_on_the_results": {"notes": ["In 10²¹ V/m², Vzz comes out as −13.1 (asymmetry 0.58) at Pt1 and −18.9 (asymmetry 0.65) at Pt2. That isn't given as a value, since it's what is left of large parts that cancel, on which our codes have disagreed.", "By Löwdin's projections, As's p orbital along the axis of Vzz holds 1.20 electrons, and the two across it 1.14 each on average. These counts move charge from anions to cations, so they compare only between sites with like neighbours, and to about 0.03 electron. In our tests an imbalance of under 0.2 electron followed the gradient poorly.", "At Ca, a coarser mesh of k-points may change the gradient by up to a quarter, or by 0.04 × 10²¹ V/m² where it is small."]}, "run_times": {"this_property": ["r²SCAN single point with electric field gradients, 2 runs (9 atoms): 19 s (1,280 k-points) and 38 s (2,475 k-points) on 16 vCPUs (AMD EPYC).", "r²SCAN single point (9 atoms, 540 k-points): 15 s on 16 vCPUs (AMD EPYC).", "Together these used 19 vCPU-minutes."]}}